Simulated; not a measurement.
{"material": "amorphous SiO₂/largely crystalline HfO₂ with an oxide layer of 50% Be and 50% Nb, at 10.9×10¹⁴ cations/cm²", "family": "thinner and thicker dipole layers between amorphous silica and largely crystalline hafnia", "design": {"dopant": "Nb", "codopant": "Be", "share": 50, "cations": 12}, "added_cations_1e14_per_cm2": {"Be": 5.44, "Nb": 5.44}, "method": "Learned potentials made this structure. NEP89 quenched the two films, and PET-MAD relaxed them, and then, with every mass set to 25 u, melted the middle of the stack at 5000 K, held it at 3200 K for 4.5 ps, cooled it to 1400 K in 9 ps and then to 100 K, and relaxed it. r²SCAN at 500 eV (PAW, Γ point, dipole correction) then relaxed it for up to 12 steps, towards 0.12 eV/Å. Atoms tagged 0 stayed where the potentials put them, and those tagged 2 moved as one body. The undoped stacks' and crystalline oxides' values were calculated beforehand in the DFT code, with the same PAW files. A threshold shift is the vacuum step of a blank, which is the same stack with a layer of HfO₂, less this stack's. The blank's layer has as many cations as this one. What HSE06 adds to the blank is taken from a blank with eight. No cell was tested for whether bonds still join the silica to the hafnia.", "check_against_measurements": "At this dose the method failed its check. With La, Al and Y, mean shifts from the blank were 0.37 V off, where predicting no shift gives 0.29, though the three came out in the measured order. From the stack with no layer, which wasn't the check's zero, they were 0.20 V off. The measured values were interpolated or scaled from other doses, and the other elements and quantities are unchecked at this one. No measured shift was compared for Be. No measured shift was compared for Nb.", "limits": "There is no silicon channel, gate metal or fixed charge, and the layer was put at the interface by hand. The potentials have no explicit long-range electrostatics. PET-MAD's energies favour large dipoles more than r²SCAN's do, so it probably exaggerates differences between layers. The slab's free faces can set its gap. The melt's height is fixed by an assumed volume for each oxide, which the added thickness mostly repeats.", "note": "This is one small glass. Its step scatters from glass to glass by 0.6 to 1.2 V, depending on the layer, so only the mean of many is a prediction. A state's shares are as the DFT code divides it among the atoms, and another division would give other shares.", "zero_of_the_shifts": "The blank only adds HfO₂ to HfO₂, which should shift nothing, yet its vacuum step lies 0.41 ± 0.05 V from that of the stack with no layer, for an unknown cause. So the zero of these shifts is unsure by about that much, and those from the blank were mostly more negative than the measured ones. This layer's mean shift is negative from the blank and positive from the stack with no layer, so the calculation doesn't show which way it moves a threshold.", "threshold_shift_of_all_cells_V": {"mean": -0.128, "standard_error": 0.07, "cells": 126, "mean_from_the_stack_with_no_layer": 0.292}, "r2SCAN": {"vacuum_step_hafnia_less_silica_eV": -0.671, "slab_gap_eV": 2.91, "highest_filled_state_shares": {"Si": 0.0, "O": 0.95, "Hf": 0.05, "Nb": 0.0, "Be": 0.0}, "lowest_empty_state_shares": {"Si": 0.02, "O": 0.32, "Hf": 0.01, "Nb": 0.65, "Be": 0.0}, "threshold_shift_V": -0.987, "largest_force_left_eV_per_angstrom": 0.095, "dopants": {"Be": {"effective_coordination_number": 3.26, "oxygen_bond_angstrom": 1.582, "share_of_its_oxygens_on_Si": 0.32, "share_of_its_oxygens_on_Hf": 0.63}, "Nb": {"effective_coordination_number": 4.59, "oxygen_bond_angstrom": 1.917, "share_of_its_oxygens_on_Si": 0.32, "share_of_its_oxygens_on_Hf": 0.61}}, "Si_O_Si_bridges": 39, "oxygens_on_one_Si": 18, "O_O_bonds": 0}, "structure_from_the_learned_potentials": {"cell_angstrom": [10.5, 10.5, 30.0], "elements": "Si O Si Si Si O O O O Si O O Si O O O O O Si O O Si O O Si Si O Si O Si O O O O Si O O Si O Si O O O Si Si O Si Si Si O Si O O O Si O O O O O O O O Si O O O O O Si O O Hf O Hf O O O O O O Hf O O O Hf Hf O Hf O O Hf Hf Hf O O Hf O Hf O O Hf Hf Hf O Hf O O O Hf O O Hf Hf Hf O O O O O O Hf O O Hf O O O O O O O O O O Hf O O Hf Hf O O O O O O Nb O O O O Be Be O O Be O Be O O O Nb Nb Nb O O Be Nb O O O O Nb O O Be O", "tags": "000010011100010000011100110110011101101110000110110000111001101111001000221212122212212122222111211121122122221122122121122111222221111112111111111111111111111111111111111111111", "positions_angstrom": [[8.664, 9.329, 6.371], [10.185, 8.838, 6.31], [7.684, 6.596, 6.224], [7.259, 2.282, 8.65], [6.117, 9.034, 14.545], [2.057, 10.131, 6.292], [5.978, 1.662, 7.856], [9.14, 4.942, 14.355], [1.88, 8.474, 13.857], [2.826, 2.38, 9.192], [9.453, 3.037, 5.377], [3.985, 9.291, 7.767], [4.941, 5.082, 6.397], [1.096, 7.582, 11.077], [10.035, 4.465, 7.626], [1.264, 8.725, 8.356], [8.048, 9.364, 7.891], [1.68, 3.224, 8.423], [7.469, 8.053, 8.69], [3.964, 2.286, 16.911], [3.249, 7.682, 9.604], [3.805, 1.801, 15.349], [6.226, 5.941, 5.881], [8.746, 0.332, 5.76], [5.223, 4.414, 9.342], [5.054, 6.178, 12.087], [8.416, 2.32, 7.534], [8.677, 2.43, 11.077], [4.154, 3.212, 9.499], [5.539, 1.998, 6.31], [4.389, 0.881, 6.04], [4.732, 8.424, 15.109], [6.559, 5.088, 15.413], [7.664, 1.654, 10.057], [3.386, 0.126, 7.081], [2.217, 2.022, 10.716], [0.654, 4.708, 10.132], [2.026, 5.938, 6.244], [8.648, 1.493, 12.396], [4.654, 9.28, 11.924], [6.712, 3.795, 9.105], [6.88, 1.986, 5.387], [7.811, 8.13, 5.622], [4.512, 8.522, 9.068], [0.859, 4.606, 8.54], [10.276, 2.484, 14.05], [2.108, 0.498, 11.524], [1.22, 8.806, 6.734], [9.671, 3.575, 15.069], [5.067, 5.392, 10.637], [9.922, 4.499, 5.997], [8.8, 5.603, 5.602], [1.813, 5.718, 7.845], [5.887, 7.891, 8.549], [9.973, 1.118, 13.26], [3.294, 0.293, 15.285], [10.15, 2.321, 10.522], [4.932, 5.23, 8.0], [3.539, 5.602, 5.779], [1.828, 9.951, 10.362], [0.871, 0.7, 12.532], [0.9, 5.006, 5.481], [4.994, 9.471, 10.335], [1.786, 8.4, 9.863], [3.477, 10.422, 12.224], [9.532, 10.364, 14.172], [4.967, 3.49, 6.086], [1.839, 7.519, 5.991], [8.002, 7.572, 10.155], [8.409, 1.913, 5.963], [7.998, 6.759, 7.838], [3.024, 1.074, 8.325], [6.269, 5.203, 23.097], [7.381, 3.453, 22.807], [2.227, 9.05, 19.336], [10.102, 10.45, 22.609], [4.232, 4.751, 15.883], [7.712, 1.704, 24.621], [4.166, 6.174, 19.042], [4.903, 1.7, 24.573], [10.101, 3.446, 22.605], [3.605, 10.45, 24.196], [0.715, 10.298, 18.857], [2.133, 10.449, 22.804], [7.382, 10.455, 22.807], [0.8, 7.137, 13.035], [1.017, 1.7, 23.086], [0.755, 5.218, 21.016], [1.019, 8.7, 23.089], [2.461, 8.701, 24.619], [2.46, 1.703, 24.612], [8.857, 3.45, 24.194], [1.019, 5.199, 23.087], [5.047, 10.358, 20.462], [0.294, 1.666, 20.95], [10.189, 3.282, 18.308], [6.27, 8.704, 23.095], [1.591, 5.41, 13.631], [10.249, 6.885, 20.459], [0.882, 8.799, 20.969], [4.853, 10.453, 22.613], [5.3, 7.013, 20.391], [8.579, 2.058, 17.896], [8.856, 10.452, 24.196], [7.714, 5.201, 24.623], [2.623, 6.29, 17.889], [10.155, 1.701, 24.565], [4.903, 5.202, 24.572], [2.131, 6.95, 22.805], [6.267, 1.703, 23.096], [8.446, 0.286, 19.23], [5.978, 1.609, 20.928], [3.606, 6.949, 24.197], [3.603, 3.45, 24.196], [6.414, 3.462, 20.158], [10.1, 6.949, 22.605], [4.903, 8.7, 24.568], [6.308, 8.782, 20.973], [2.46, 5.2, 24.618], [9.032, 5.559, 19.68], [1.939, 3.205, 19.821], [8.859, 6.95, 24.197], [7.713, 8.706, 24.622], [4.771, 3.206, 18.935], [10.283, 3.553, 20.314], [8.572, 3.064, 16.085], [4.852, 6.95, 22.612], [10.155, 5.198, 24.562], [4.852, 3.45, 22.613], [2.132, 3.452, 22.8], [10.155, 8.695, 24.565], [6.679, 1.797, 17.191], [3.008, 8.425, 17.608], [6.887, 7.109, 18.994], [3.319, 0.545, 19.494], [9.999, 10.385, 20.469], [8.317, 2.831, 19.96], [7.381, 6.954, 22.812], [2.854, 8.849, 15.55], [5.656, 3.552, 16.941], [9.655, 0.702, 16.884], [8.942, 8.501, 20.206], [1.563, 1.812, 17.436], [3.827, 8.614, 20.458], [5.851, 9.521, 12.983], [2.835, 2.906, 14.624], [9.648, 9.374, 15.777], [6.15, 5.252, 20.989], [7.183, 7.779, 14.651], [6.936, 4.372, 18.323], [8.306, 4.055, 11.277], [5.167, 5.2, 14.728], [0.906, 3.357, 17.32], [6.796, 10.232, 15.369], [8.458, 8.814, 17.224], [7.875, 5.724, 18.558], [6.699, 6.326, 12.305], [0.786, 3.226, 10.564], [2.196, 4.364, 17.463], [8.467, 6.115, 17.06], [4.562, 5.352, 13.351], [8.105, 6.243, 15.331], [2.323, 4.684, 15.209], [2.975, 2.291, 18.699], [9.856, 7.662, 14.923], [1.213, 7.162, 19.016], [6.38, 1.111, 15.784], [8.185, 5.988, 11.273], [5.396, 2.091, 15.025], [4.354, 7.646, 12.054], [0.545, 4.01, 15.861], [0.907, 9.598, 16.322], [7.559, 8.954, 18.869], [9.404, 6.627, 12.354], [5.95, 9.88, 18.71], [0.651, 0.486, 17.395], [2.384, 6.572, 15.884]]}, "structure_after_r2SCAN": {"cell_angstrom": [10.5, 10.5, 30.0], "elements": "Si O Si Si Si O O O O Si O O Si O O O O O Si O O Si O O Si Si O Si O Si O O O O Si O O Si O Si O O O Si Si O Si Si Si O Si O O O Si O O O O O O O O Si O O O O O Si O O Hf O Hf O O O O O O Hf O O O Hf Hf O Hf O O Hf Hf Hf O O Hf O Hf O O Hf Hf Hf O Hf O O O Hf O O Hf Hf Hf O O O O O O Hf O O Hf O O O O O O O O O O Hf O O Hf Hf O O O O O O Nb O O O O Be Be O O Be O Be O O O Nb Nb Nb O O Be Nb O O O O Nb O O Be O", "tags": "000010011100010000011100110110011101101110000110110000111001101111001000221212122212212122222111211121122122221122122121122111222221111112111111111111111111111111111111111111111", "positions_angstrom": [[8.664, 9.329, 6.371], [10.185, 8.838, 6.31], [7.684, 6.596, 6.224], [7.259, 2.282, 8.65], [6.358, 9.163, 14.412], [2.057, 10.131, 6.292], [5.978, 1.662, 7.856], [9.415, 5.082, 14.247], [2.117, 8.585, 13.737], [2.843, 2.394, 9.178], [9.453, 3.037, 5.377], [3.985, 9.291, 7.767], [4.941, 5.082, 6.397], [1.09, 7.652, 11.07], [10.035, 4.465, 7.626], [1.264, 8.725, 8.356], [8.048, 9.364, 7.891], [1.68, 3.224, 8.423], [7.469, 8.053, 8.69], [4.28, 2.41, 16.788], [3.26, 7.675, 9.606], [4.13, 1.953, 15.216], [6.226, 5.941, 5.881], [8.746, 0.332, 5.76], [5.24, 4.43, 9.35], [5.145, 6.24, 12.08], [8.416, 2.32, 7.534], [8.714, 2.465, 11.052], [4.165, 3.232, 9.488], [5.539, 1.998, 6.31], [4.389, 0.881, 6.04], [4.999, 8.475, 14.959], [6.825, 5.26, 15.27], [7.687, 1.669, 10.053], [3.386, 0.126, 7.081], [2.256, 2.046, 10.703], [0.667, 4.722, 10.129], [2.026, 5.938, 6.244], [8.711, 1.545, 12.382], [4.778, 9.362, 11.868], [6.718, 3.798, 9.088], [6.88, 1.986, 5.387], [7.811, 8.13, 5.622], [4.512, 8.522, 9.068], [0.859, 4.606, 8.54], [10.484, 2.635, 13.833], [2.206, 0.522, 11.494], [1.22, 8.806, 6.734], [9.949, 3.704, 14.923], [5.112, 5.404, 10.652], [9.922, 4.499, 5.997], [8.8, 5.603, 5.602], [1.813, 5.718, 7.845], [5.887, 7.891, 8.549], [10.085, 1.217, 13.183], [3.639, 0.437, 15.129], [10.181, 2.324, 10.473], [4.932, 5.23, 8.0], [3.539, 5.602, 5.779], [1.94, 9.972, 10.332], [0.951, 0.684, 12.474], [0.9, 5.006, 5.481], [5.028, 9.531, 10.264], [1.808, 8.423, 9.861], [3.606, 10.506, 12.173], [9.658, 10.522, 14.174], [4.967, 3.49, 6.086], [1.839, 7.519, 5.991], [8.025, 7.613, 10.147], [8.409, 1.913, 5.963], [7.998, 6.759, 7.838], [3.024, 1.074, 8.325], [6.602, 5.368, 22.958], [7.713, 3.618, 22.667], [2.564, 9.185, 19.191], [10.435, 10.615, 22.47], [4.508, 4.963, 15.9], [8.044, 1.869, 24.481], [4.49, 6.336, 18.916], [5.235, 1.865, 24.433], [10.434, 3.611, 22.466], [3.937, 10.615, 24.056], [1.062, 10.448, 18.725], [2.465, 10.614, 22.664], [7.715, 10.62, 22.668], [0.901, 7.268, 13.071], [1.35, 1.865, 22.947], [1.076, 5.376, 20.879], [1.352, 8.865, 22.949], [2.793, 8.866, 24.479], [2.792, 1.868, 24.473], [9.189, 3.615, 24.054], [1.352, 5.364, 22.948], [5.361, 10.534, 20.329], [0.619, 1.83, 20.805], [10.498, 3.414, 18.161], [6.602, 8.869, 22.956], [1.765, 5.551, 13.54], [10.593, 7.041, 20.31], [1.228, 8.954, 20.826], [5.186, 10.618, 22.473], [5.618, 7.171, 20.258], [8.881, 2.202, 17.789], [9.189, 10.617, 24.056], [8.046, 5.366, 24.484], [2.973, 6.441, 17.722], [10.487, 1.866, 24.426], [5.236, 5.367, 24.432], [2.464, 7.115, 22.666], [6.599, 1.868, 22.957], [8.788, 0.457, 19.115], [6.306, 1.77, 20.788], [3.938, 7.114, 24.058], [3.935, 3.615, 24.056], [6.721, 3.631, 20.035], [10.432, 7.114, 22.466], [5.236, 8.865, 24.429], [6.647, 8.955, 20.819], [2.792, 5.365, 24.478], [9.371, 5.751, 19.501], [2.245, 3.376, 19.657], [9.192, 7.116, 24.057], [8.046, 8.872, 24.483], [5.067, 3.389, 18.802], [10.611, 3.716, 20.172], [8.868, 3.16, 15.94], [5.184, 7.116, 22.473], [10.487, 5.363, 24.423], [5.184, 3.615, 22.474], [2.464, 3.617, 22.661], [10.488, 8.86, 24.425], [6.986, 1.946, 17.088], [3.34, 8.575, 17.452], [7.202, 7.275, 18.855], [3.639, 0.712, 19.37], [10.347, 10.542, 20.335], [8.629, 3.023, 19.834], [7.714, 7.119, 22.673], [3.144, 8.984, 15.398], [5.961, 3.713, 16.828], [9.978, 0.829, 16.787], [9.278, 8.671, 20.096], [1.877, 1.968, 17.297], [4.165, 8.782, 20.314], [6.032, 9.629, 12.848], [3.176, 3.077, 14.5], [9.962, 9.534, 15.737], [6.483, 5.423, 20.853], [7.48, 7.961, 14.497], [7.247, 4.54, 18.192], [8.37, 4.084, 11.255], [5.388, 5.413, 14.721], [1.21, 3.496, 17.167], [6.948, 10.381, 15.254], [8.769, 8.962, 17.13], [8.189, 5.893, 18.414], [6.788, 6.34, 12.298], [0.802, 3.246, 10.56], [2.458, 4.533, 17.296], [8.748, 6.274, 16.904], [4.634, 5.488, 13.396], [8.37, 6.405, 15.183], [2.61, 4.837, 15.072], [3.294, 2.447, 18.562], [10.14, 7.805, 14.803], [1.567, 7.303, 18.868], [6.656, 1.28, 15.679], [8.276, 6.03, 11.253], [5.717, 2.292, 14.91], [4.496, 7.726, 12.0], [0.844, 4.091, 15.69], [1.242, 9.756, 16.204], [7.863, 9.115, 18.796], [9.476, 6.708, 12.315], [6.284, 10.075, 18.587], [0.983, 0.64, 17.278], [2.67, 6.733, 15.724]]}, "run_times": ["melt and quench of 2 cells with the learned potential PET-MAD, 64 runs (177 atoms): 2,100 to 5,420 s each on 4 vCPUs (AMD EPYC, Intel Xeon).", "r²SCAN relaxation, 127 runs (177 atoms): 115 to 738 s each on 16 vCPUs (AMD EPYC, Intel Xeon).", "HSE06 single point, 4 runs (177 atoms): 435 to 541 s each on 16 vCPUs (AMD EPYC)."]}